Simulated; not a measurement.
{"formula": "Li2Ca4Si4O13", "space_group": "P-1", "property": "relaxed structure and formation energy", "method": {"name": "r²SCAN", "program": "dft", "known_error": "On oxides and halides in our tests, it missed measured formation enthalpies by 0.07 eV per atom and volumes by 1% on average. Its competing phases and elements may have used any of our builds. Put on one zero, their energies agreed within 0.13 meV per atom in nine of ten, but about one magnetic run in fifty ended in another state."}, "notes": ["The hull is built from a list of measured and predicted phases of these elements, in the same method. Most of those were relaxed by a learned potential and then loosely by DFT, which in a few left the potential's cell as it was.", "A label such as Li1 counts that element's sites, in the structure's order.", "The formation energy is relative to bcc Li, fcc Ca, diamond Si and O₂ molecules.", "Our list of phases has no other structure of this formula, so none was compared.", "The gap in r²SCAN is typically 20 to 30% too narrow, by our tests."], "values": {"formation_energy_eV_per_atom": -3.147, "energy_above_hull_meV_per_atom": 4, "cohesive_energy_eV_per_atom": 6.06, "band_gap_eV": 5.21, "gap_is_direct": false, "least_direct_gap_eV": 5.23, "density_g_per_cm3": 2.9, "volume_Å3_per_atom": 12.31, "magnetic_order": "none", "dimensions_of_bonding": 3, "is_polar": false, "nearest_neighbours_Å": {"Si–O": 1.6, "Li–O": 1.83, "Ca–O": 2.24}, "neighbours": {"Li1": "4 O (1 at 1.94, 2 at 2.02 and 1 at 2.64 Å) [LiO₄, with angles of 87 to 139°; 1 more O at 3.01 Å]", "Li2": "4 O at 1.83 to 2.17 Å [LiO₄, with angles of 73 to 129°]", "Ca1": "7 O (6 at 2.31 to 2.50 and 1 at 2.82 Å)", "Ca2 and Ca4": "6 O at 2.24 to 2.45 Å [CaO₆ octahedron, angles 76 to 109°]", "Ca3": "7 O (6 at 2.32 to 2.46 and 1 at 3.12 Å) and 1 Si at 2.96 Å [1 more O at 3.63 Å]", "Si1, Si2, Si3 and Si4": "4 O at 1.60 to 1.67 Å [SiO₄ tetrahedron, angles 96 to 121°]", "O1, O6, O7, O8 and O9": "1 Si at 1.61 to 1.66 Å, 1 Li at 1.83 to 2.02 Å and 2 Ca at 2.29 to 2.46 Å", "O2, O3, O10 and O11": "1 Si at 1.60 to 1.61 Å and 3 Ca at 2.33 to 2.50 Å", "O4": "2 Si at 1.65 and 1.66 Å (138° apart) and 1 Ca at 2.82 Å", "O5": "2 Si at 1.64 and 1.65 Å (143° apart) and 1 Li at 1.97 Å", "O12": "1 Si at 1.64 Å, 2 Ca at 2.24 and 2.32 Å and 1 Li at 2.64 Å", "O13": "2 Si at 1.66 and 1.67 Å (132° apart), 1 Li at 2.17 Å and 1 Ca at 3.12 Å"}, "shortest_distances_of_other_pairs_Å": {"Li–Si": 2.75, "Li–Ca": 2.96, "Si–Si": 3.04, "Ca–Ca": 3.48, "Li–Li": 3.74}, "lowest_mixture_of_other_formulas": [{"formula": "Ca8Si5O18", "space_group": "Pbcn", "share_of_atoms": 0.449, "formation_energy_eV_per_atom": -3.312, "structure_is_from": "the Materials Project"}, {"formula": "CaSiO3", "space_group": "P-1", "share_of_atoms": 0.29, "formation_energy_eV_per_atom": -3.277, "structure_is_from": "the Materials Project"}, {"formula": "Li2SiO3", "space_group": "Cmc2_1", "share_of_atoms": 0.261, "formation_energy_eV_per_atom": -2.734, "structure_is_from": "the Materials Project"}], "energy_above_that_mixture_meV_per_atom": 4}, "structure": {"cell": {"a": 7.168, "b": 8.214, "c": 10.451, "alpha": 70.82, "beta": 90.08, "gamma": 77.8}, "sites": [["Li", "2i", 0.1907, 0.076, 0.3886], ["Li", "2i", 0.2556, 0.0927, 0.9079], ["Ca", "2i", 0.0756, 0.7103, 0.9064], ["Ca", "2i", 0.0869, 0.6892, 0.5036], ["Ca", "2i", 0.43, 0.2918, 0.1083], ["Ca", "2i", 0.4313, 0.2964, 0.4962], ["Si", "2i", 0.0764, 0.5822, 0.2223], ["Si", "2i", 0.2613, 0.9259, 0.679], ["Si", "2i", 0.2833, 0.8839, 0.1953], ["Si", "2i", 0.3615, 0.4061, 0.7802], ["O", "2i", 0.0912, 0.8224, 0.6653], ["O", "2i", 0.1365, 0.4892, 0.3813], ["O", "2i", 0.1346, 0.4644, 0.1264], ["O", "2i", 0.1454, 0.7691, 0.1519], ["O", "2i", 0.1565, 0.3431, 0.7995], ["O", "2i", 0.2069, 0.1232, 0.5657], ["O", "2i", 0.227, 0.0884, 0.0989], ["O", "2i", 0.2674, 0.912, 0.8399], ["O", "2i", 0.2797, 0.8539, 0.3558], ["O", "2i", 0.3787, 0.5085, 0.8848], ["O", "2i", 0.3832, 0.4969, 0.622], ["O", "2i", 0.4793, 0.8306, 0.6603], ["O", "2i", 0.4984, 0.7964, 0.1583]], "relaxed_in": "r²SCAN", "before_relaxation": {"source": "a calculated one from the Materials Project", "space_group": "P-1", "cell": {"a": 7.227, "b": 8.313, "c": 10.576, "alpha": 70.73, "beta": 89.89, "gamma": 77.8}, "sites": [["Li", "2i", 0.2287, 0.0763, 0.3878], ["Li", "2i", 0.252, 0.0911, 0.9086], ["Ca", "2i", 0.0754, 0.7114, 0.9013], ["Ca", "2i", 0.0829, 0.6957, 0.5028], ["Ca", "2i", 0.4291, 0.2934, 0.1071], ["Ca", "2i", 0.4301, 0.3025, 0.4944], ["Si", "2i", 0.075, 0.5839, 0.222], ["Si", "2i", 0.2672, 0.926, 0.678], ["Si", "2i", 0.2836, 0.8834, 0.1966], ["Si", "2i", 0.362, 0.4065, 0.7805], ["O", "2i", 0.0981, 0.8219, 0.6645], ["O", "2i", 0.1337, 0.4912, 0.3809], ["O", "2i", 0.1353, 0.4667, 0.1262], ["O", "2i", 0.1415, 0.7722, 0.1536], ["O", "2i", 0.1581, 0.3415, 0.8019], ["O", "2i", 0.2139, 0.1232, 0.565], ["O", "2i", 0.2273, 0.0878, 0.1008], ["O", "2i", 0.2715, 0.9108, 0.839], ["O", "2i", 0.2842, 0.8526, 0.357], ["O", "2i", 0.3795, 0.5094, 0.8842], ["O", "2i", 0.3816, 0.4973, 0.6221], ["O", "2i", 0.4887, 0.8334, 0.6595], ["O", "2i", 0.4967, 0.7947, 0.1572]]}}, "notes_on_the_results": {"notes": ["DFT reaches this structure both by itself and after a learned potential has taken the relaxation's first steps. No distortion of lower symmetry was looked for, except any that an order of spins or orbitals brings, so the crystal may be unstable against one.", "Through its 4 O, Li1 shares edges with 2 Ca, and corners with 4 Ca and 4 Si. Through its 4 O, Li2 shares edges with 1 Ca and 1 Si, and corners with 3 Ca and 4 Si. Through its 7 O, Ca1 shares edges with 4 Ca and 2 Si, and corners with 3 Li, 1 Ca and 4 Si. Through their 6 O, Ca2 and Ca4 each share edges with 1 Li and 4 Ca, and corners with 1 Li, 1 Ca (Ca–O–Ca 126 to 131°) and 6 Si. Through its 7 O, Ca3 shares edges with 1 Li, 4 Ca and 2 Si, and corners with 2 Li, 1 Ca and 4 Si. Through its 4 O, each Si shares edges with 0 to 1 Li and 0 to 2 Ca, and corners with 0 to 4 Li, 4 to 6 Ca and 0 to 2 Si (Si–O–Si 132 to 143°).", "The relaxed crystal is itself among the listed phases, one from the Materials Project, and the Materials Project or the COD lists a sample in its space group.", "No moments survive from a start with parallel spins.", "The band gap is indirect, from the zone-boundary point k = (0, 0.5, 0) to Γ. The least direct gap lies at Γ. Here k is in the reciprocal axes of the conventional cell."]}, "run_times": {"relaxation_and_ground_state": ["The learned potential PET-MAD, first guess at the structure, which DFT may not use (46 atoms): 27 s on 4 vCPUs (AMD EPYC).", "r²SCAN single point, 3 runs (46 atoms): from 17 s (18 k-points, spin-polarised) to 29 s (72 k-points) on 16 vCPUs (AMD EPYC), summing to 64 s.", "r²SCAN relaxation, 2 runs (46 atoms, 7 steps): 17 s (12 k-points) and 19 s (24 k-points) on 16 vCPUs (AMD EPYC).", "r²SCAN single point with band energies, 2 runs (46 atoms, 24 k-points): 21 s (bands at 22 k-points) and 46 s (bands at 93 k-points) on 16 vCPUs (AMD EPYC).", "Together these used 46 vCPU-minutes."]}}